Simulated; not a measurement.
{"formula": "CaFeF5", "space_group": "P2_1/c", "property": "magnetic ground state among collinear orders", "method": {"name": "r²SCAN+U (U = 2.5 eV on Fe)", "program": "dft", "known_error": "On oxides and halides with a U in our tests, it told rightly whether a magnet has a net moment or is an antiferromagnet in 158 of 184, missed measured ordered moments by 0.3 μB on average, and gave an order to 10 of 11 that really have none. Its competing phases and elements may have used any of our builds. Put on one zero, their energies agreed within 0.13 meV per atom in nine of ten, but about one magnetic run in fifty ended in another state."}, "notes": ["The moments are spins alone, and a site's is that within a sphere whose radius is about 0.4 of its atom's shortest bond.", "A label such as F1 counts that element's sites, in the structure's order.", "In our tests on five chlorides and bromides, the gap in r²SCAN with a U was up to 1.5 eV too narrow. We have tested no fluoride, whose gap may be several eV too narrow."], "caution": "Some of these results are doubtful; see the notes after them.", "values": {"magnetic_order": "antiferromagnetic", "kind_of_order_is_decided_in_this_method": true, "net_moment_μB_per_formula_unit": 0.0, "site_moments_μB": {"Fe": [4.03, -4.03], "F1": [0.07, -0.07], "F2": [0.08, -0.08], "F3": [0.12, -0.12], "F5": [0.11, -0.11]}, "list_of_orders": [{"order": "the ground state's order (spins opposed in all of the Fe–Fe pairs at 3.80 Å, all at 5.45 Å, none at 5.49 Å and half at 5.51 Å)", "energy_meV_per_magnetic_atom": -35}, {"order": "spins opposed in all of the Fe–Fe pairs at 3.80 Å, none at 5.45 Å, all at 5.49 Å and half at 5.51 Å", "energy_meV_per_magnetic_atom": -35}, {"order": "spins opposed in all of the Fe–Fe pairs at 3.80 Å, all at 5.45 Å, all at 5.49 Å and none at 5.51 Å", "energy_meV_per_magnetic_atom": -35}, {"order": "spins opposed in all of the Fe–Fe pairs at 3.80 Å, none at 5.45 Å, none at 5.49 Å and all at 5.51 Å", "energy_meV_per_magnetic_atom": -35}, {"order": "parallel spins", "energy_meV_per_magnetic_atom": 0}]}, "structure": {"cell": {"a": 5.494, "b": 10.118, "c": 7.601, "beta": 109.8}, "sites": [["Ca", "4e", 0.0308, 0.02, 0.2549], ["Fe", "4e", 0.3934, 0.2457, 0.6], ["F", "4e", 0.104, 0.1196, 0.5551], ["F", "4e", 0.1434, 0.1117, 1.0036], ["F", "4e", 0.3254, 0.64, 0.3615], ["F", "4e", 0.3467, 0.2023, 0.3371], ["F", "4e", 0.3867, 0.6004, 0.8089]], "relaxed_in": "r²SCAN+U (U = 2.5 eV on Fe)", "starting_structure": "a calculated one from the Open Quantum Materials Database"}, "ground_state": {"method": "r²SCAN+U", "program": "dft", "energy_above_hull_meV_per_atom": 15}, "notes_on_the_results": {"notes": ["By their coarse meshes of k-points, the list's energies can be several meV off.", "The crystal's relaxation moved far from the starting structure.", "Spins are opposed in all of the Fe–Fe pairs at 3.80 Å and in all at 5.44 Å. The spins form alternating (1 0 −1) layers, 2.5 Å apart. The pairs that F bridges at over 140° are Fe–F–Fe at 3.80 Å (148°), all opposed.", "This is the lowest state found from 14 collinear starts. The list's distances and energies, per Fe, are from rougher runs with fewer k-points, on the structure relaxed from parallel spins. With the two compared states relaxed and with the full k-points, this state lies 36 meV per Fe below parallel spins. The list leaves out further states, from −17.8 up."]}}